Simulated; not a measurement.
{"formula": "FeRh3Ga2", "space_group": "P-3m1", "property": "magnetocrystalline anisotropy and orbital moments", "method": {"name": "r²SCAN with spin–orbit coupling, in the projected form, by second variation, summed by tetrahedra", "program": "dft", "known_error": "On 20 ferromagnetic metals in our tests, given their measured structures and orders, it had the measured easy direction for 16 and the anisotropy constant within a factor of two for 10, but another order can reverse its sign. r²SCAN has no unique form for spins that can tilt. On 60 random magnets with small cells, in the DFT code but with smearing, older PAW data and coarser k-meshes, the spin–orbit part in its multicollinear form, which we trust less, differed from the projected form's by a median of 21%, and had the other sign for 6. In the projected form, second variation came within 10% of self-consistent runs for 56 of the 58 of those that had both."}, "notes": ["The anisotropy is for 0 K, and includes the dipolar energy. We haven't tested the orbital moments against measurements.", "An element's sites are numbered as they come in the structure.", "The remaining notes are on the crystal's structure and ground state.", "r²SCAN puts the magnetic metals Cr, Fe and Co too low in energy beside many of their compounds, so one that has been made can seem unstable, most of all where that element is among its competing phases.", "r²SCAN can give a metal moments that are too large, or that the real one lacks, and can choose the wrong order."], "structure": {"cell": {"a": 4.235, "c": 5.191}, "sites": [["Fe", "1a", 0, 0, 0], ["Rh", "1b", 0, 0, 0.5], ["Rh", "2d", "1/3", "2/3", 0.1692], ["Ga", "2d", "1/3", "2/3", 0.6759]], "relaxed_in": "r²SCAN", "starting_structure": "a guess, made by putting other elements into another crystal's structure, and relaxing or resizing it with learned potentials"}, "values": {"anisotropy_constant_MJ_per_m3": -0.64, "anisotropy_energy_meV_per_magnetic_atom": -0.32, "easy_plane_at_right_angles_to": "c", "direction_is_clear_of_the_k_point_error": true, "field_that_turns_it_out_of_the_plane_T": 2.5, "spin_magnetisation_T": 0.64, "orbital_moments_μB": {"spins along c": {"Fe": 0.055, "Rh1": 0.011, "Rh2": 0.019}, "spins along a": {"Fe": 0.06, "Rh1": 0.01, "Rh2": 0.017}}}, "ground_state": {"method": "r²SCAN", "program": "dft", "energy_above_hull_meV_per_atom": 1, "magnetic_order": "ferromagnetic"}, "notes_on_the_results": {"notes": ["Spin–orbit coupling is added to the collinear state by second variation. In r²SCAN the spin moments within atomic spheres are Fe 3.37, Rh1 0.34, Rh2 0.41 μB. The magnetic atoms are taken to be those of Fe.", "The spins lie in the plane at right angles to c. Along c they cost 0.321 meV per magnetic atom more, so K = −0.64 MJ/m³, to within about 0.04 from the k-points and how they are summed.", "In meV per magnetic atom, the energy along a less that along c is made of −0.311 from spin–orbit coupling in second variation with smearing, +0.011 from removing the smearing and −0.021 from the dipolar fields between the atoms (without a sample's shape). Half the change in each element's spin–orbit energy is Fe −0.112, Rh −0.156, Ga −0.028. That splits what two elements cause together equally between them, and would add up to the first part if second order were exact.", "Orbital moments are means over a site's atoms, projected on orthogonalised (Löwdin) atomic orbitals, in second variation, and positive where parallel to the atom's spin.", "As a magnet it has no easy axis, and so no magnetic hardness.", "The dipolar part is summed over the spin density of the run without spin–orbit coupling. It leaves out each atom's field on itself, taking an atom to be all the points that lie nearest to it.", "In its projected form, r²SCAN sees the spin density only along the direction that is being tested, so a tilt of the spins away from that direction has no exchange field.", "The finest k-mesh has 14,175 points. The directions' energies are summed on it by tetrahedra, which have no smearing but converge more slowly with the k-mesh. The density, the spin and orbital moments and the elements' shares have a Gaussian smearing of 0.1 eV. The PAW data and the cutoff, of 561 eV, are the defaults of the DFT code."]}, "run_times": {"this_property": ["r²SCAN single point (6 atoms, 525 k-points, spin-polarised): 30 s on 4 vCPUs (Intel Xeon).", "NumPy and SciPy, dipolar sum over the spin density: 5 s on 4 vCPUs (Intel Xeon).", "r²SCAN single point with force-theorem magnetic anisotropy, continued from the converged state, 2 runs (6 atoms, 525 k-points, spin-polarised): 3.8 min (4,200-point k-mesh for the non-self-consistent bands) and 7.8 min (14,175-point k-mesh for the non-self-consistent bands) on 4 vCPUs (Intel Xeon).", "Together these used 49 vCPU-minutes."]}}